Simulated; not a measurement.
{"formula": "YBiBr6", "space_group": "C2", "property": "band gap", "method": {"name": "HSE06, without phonons or spin–orbit coupling, but for the values that name the coupling", "program": "dft", "known_error": "In our tests on 56 compounds of Tl, Pb or Bi, HSE06 without spin–orbit coupling missed the measured gap by 0.5 eV on average, and was usually too wide."}, "notes": ["HSE06's band edges were sought on its k-mesh, at points where the ground state's bands lie at or near their edges, and where its own levels pointed to a narrower gap. So a place that symmetry doesn't fix is usually taken from those bands, and is only rough.", "The change that spin–orbit coupling makes to the gap is from HSE06 made self-consistent with it.", "In our tests on 16 gaps under 4 eV, HSE06 with the coupling was 0.2 eV narrower than measured on average, and it can be 1 eV narrower in an ionic crystal.", "Coordinates of k are in the reciprocal axes of the conventional cell."], "structure": {"cell": {"a": 7.122, "b": 12.322, "c": 6.778, "beta": 110.34}, "sites": [["Y", "2a", 0, 0, 0], ["Bi", "2a", 0, 0.3327, 0], ["Br", "4c", 0.2406, 0.9969, 0.7498], ["Br", "4c", 0.237, 0.1625, 0.2568], ["Br", "4c", 0.2507, 0.3402, 0.7482]], "relaxed_in": "r²SCAN+rVV10", "starting_structure": "a calculated one from the Open Quantum Materials Database"}, "values": {"band_gap_eV": 4.39, "gap_type": "indirect", "valence_top_at": "near k = (0.21, 0, 0.24)", "conduction_bottom_at": "zone-boundary point k = (0.5, 0.5, −0.5)", "least_direct_gap_eV": 4.43, "least_direct_gap_at": "near k = (0.21, 0, 0.24)", "band_gap_with_spin_orbit_eV": 3.2, "least_direct_gap_with_spin_orbit_eV": 3.28}, "ground_state": {"method": "r²SCAN+rVV10", "program": "dft", "energy_above_hull_meV_per_atom": 0, "band_gap_eV": 3.91, "band_gap_with_spin_orbit_eV": 2.76, "magnetic_order": "none"}, "run_times": {"this_property": ["HSE06 single point with band energies, 2 runs (8 atoms): 9 s (20 k-points, bands at 4 k-points) and 35 s (3×3×3 k-mesh, bands at 8 k-points) on 16 vCPUs.", "HSE06+SOC single point with band energies (8 atoms, 20 k-points, bands at 4 k-points): 1.9 min on 16 vCPUs (Intel Xeon).", "Together these used 43 vCPU-minutes."]}}